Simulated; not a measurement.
{"material": "amorphous Sn₇₅Mg₁₆Zn₉ oxide", "family": "amorphous oxide semiconductors", "design": {"base": "Sn", "second": "Zn", "second_percent": 9, "third": "Mg", "third_percent": 16, "fourth": null, "fourth_percent": 0}, "nominal_atomic_percent": {"Mg": 5.82, "O": 63.64, "Sn": 27.27, "Zn": 3.27}, "method": "The learned potential PET-MAD-S 1.6 cooled 6 melts of about 99 atoms (starting temperature 3300 to 3700 K) at 73 to 220 K/ps, with its pressure corrected to DFT's, to 45% of their starting temperature, and then to 300 K in a few ps. r²SCAN+rVV10 then relaxed each glass's atoms and volume at 0 K. Springs kept the hot anions from pairing. So fast a quench leaves more disorder than a real glass has, and the composition may really crystallise or unmix. VASP then calculated the cells in r²SCAN+rVV10 at one k-point, without spin. A cell counts as relaxed if no force is over 0.15 eV/Å. A learned potential proposes how the ions follow a strain or a field, and directions in which it slides are pinned. That can leave one cell's modulus a fifth too high. The moduli are Voigt's averages, an upper bound. Neighbours are counted within 1.32 times the cation's usual distance to its three nearest anions, and their means are over the cations. The mean bond length averages each kind of bond's median. The formation energy is from the elements' crystals and molecules, whose runs had their own cutoff and k-meshes, with no correction. The electrons' responses are plain r²SCAN's. ε∞ is from our DFT code, by perturbation theory on a 3×3×3 mesh, with the cells as VASP had relaxed them. The ions' part of κ is VASP's, with Born charges from a finite field at one k-point. The spectrum is VASP's, of independent electrons on a 3×3×3 mesh, with the empty bands raised by HSE06's shift. Tauc's line is fitted where α is 30,000 to 200,000 per cm, and no gap is given where it ends well below the cells' lowest transitions. The index is at 633 nm, from our DFT code's ε∞, with that spectrum's dispersion.", "check_against_measurements": {"summary": "Against measurements on dense films and bulk glasses of oxides and oxynitrides, this method's mean error, and its root-mean-square error in a change, were: density 1% low and 5% (45 cases); Young's modulus 18% low and 21% (29 cases); index 1% high and 3% (34 cases); dielectric constant κ 3% low and 37% (76 cases); Tauc gap 13% low and 23% (31 cases, and 1 with no value). Over amorphous materials of all sorts, they were 1% high and 2% for 50 bond lengths, and 1% high and 13% for 53 coordination numbers. No formation energy or thermal conductivity was compared. Those cases had ε∞ from VASP's finite field at one k-point, so the index and κ with our DFT code's ε∞ haven't been compared with measurements.", "properties": {"density": {"bar": "met", "least_change_taken_as_resolved": "12%"}, "Young's modulus": {"bar": "missed, with an error in a change of 21% (23% among films), against a bar of 11% and 64% for predicting no change", "least_change_taken_as_resolved": "26%"}, "refractive index": {"bar": "missed, with an error in a change of 4.1% among films, against a bar of 3.5% and 19% for predicting no change", "least_change_taken_as_resolved": "7%"}, "dielectric constant κ": {"bar": "missed, with an error in a change of 37% (45% among films), against a bar of 15% and 90% for predicting no change", "least_change_taken_as_resolved": "57%"}, "mean bond length": {"bar": "missed, with an error in a change of 2.7% among films, against a bar of 2% and 22% for predicting no change", "least_change_taken_as_resolved": "4%"}, "mean coordination number": {"bar": "missed, with an error in a change of 13% (15% among films), against a bar of 10% and 69% for predicting no change", "least_change_taken_as_resolved": "17%"}}}, "density_g_per_cm3": {"mean": 6.097, "standard_error": 0.027, "cells": 6}, "youngs_modulus_gpa": {"mean": 125.592, "standard_error": 5.557, "cells": 6}, "refractive_index": {"mean": 2.079, "standard_error": 0.01, "cells": 4}, "static_dielectric_constant": {"mean": 14.157, "standard_error": 0.602, "cells": 4}, "tauc_gap_ev": {"mean": 2.386, "standard_error": 0.033, "cells": 4}, "mean_coordination": {"mean": 5.606, "standard_error": 0.045, "cells": 6}, "mean_bond_length_angstrom": {"mean": 2.059, "standard_error": 0.002, "cells": 6}, "formation_energy_ev_per_atom": {"mean": -1.879, "standard_error": 0.007, "cells": 6}, "reuss_lower_bound_on_youngs_modulus_gpa": 117.681, "neighbours": {"Mg": {"O": {"number": 5.171, "median_distance_angstrom": 2.057}}, "O": {"Mg": {"number": 0.479, "median_distance_angstrom": 2.057}, "Sn": {"number": 2.487, "median_distance_angstrom": 2.061}, "Zn": {"number": 0.238, "median_distance_angstrom": 2.043}}, "Sn": {"O": {"number": 5.802, "median_distance_angstrom": 2.061}}, "Zn": {"O": {"number": 4.737, "median_distance_angstrom": 2.043}}}, "spectrum": {"note": "Near and below the gap it includes the defect states that so fast a quench leaves.", "photon_energy_ev": [1.4, 1.9, 2.4, 2.9, 3.4, 3.9, 4.4, 4.9, 5.4], "epsilon_2": [0.0, 0.014, 0.041, 0.146, 0.363, 0.725, 1.009, 1.216, 1.465]}, "notes_on_the_results": {"remarks": ["1 of the 6 melts showed Bragg peaks at first, and ended amorphous only when cooled again, faster.", "HSE06's highest filled and lowest empty levels at Γ, which may be a defect's, lie 1.78, 2.15, 2.51, 2.02 eV apart in the cells. It puts the six levels on each side of the gap 1.13 eV further apart, on average, than r²SCAN does.", "Tauc's line is fitted to the cells' mean r²SCAN spectrum of independent electrons, raised by that much, where α is 30,000 to 200,000 cm⁻¹. α first reaches 10,000 cm⁻¹ at 2.95 eV and 100,000 cm⁻¹ at 4.40 eV.", "The cells' own indices are 2.078, 2.088, 2.052, 2.098, and those cells' mean density is 6.110 g/cm³."]}, "run_times": ["r²SCAN response to a field in our DFT code, 4 runs (99 atoms): 25 to 31 s each on one H100."]}